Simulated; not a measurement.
{"formula": "RbBa2NpO5", "space_group": "Immm", "property": "relaxed structure and formation energy", "method": {"name": "r²SCAN+U (U = 1 eV on Np)", "program": "dft", "known_error": "On 18 oxides and halides of Np and Pu in our tests, each left out of the fit of its elements' energies, it missed measured formation enthalpies by 0.04 eV per atom on average, but, partly against estimated enthalpies, it put some halides 0.05 to 0.27 too low."}, "notes": ["A learned potential took the relaxation's first steps, and DFT finished it. No distortion of lower symmetry was looked for, except any that an order of spins or orbitals brings, so the crystal may be unstable against one.", "The values with spin–orbit coupling rest on a further run, with no atom moved and the spins started along c. All the others leave it out.", "The hull is built from a list of measured and predicted phases of these elements, in the same method. Most of those were relaxed by a learned potential and then loosely by DFT, which in a few left the potential's cell as it was.", "The energies of the metals with a U, and of O₂, F₂ and Cl₂, each have a shift that is fitted to measured formation enthalpies.", "A label such as O1 counts that element's sites, in the structure's order.", "The formation energy is relative to bcc Rb, bcc Ba, Np's fitted energy and O₂'s fitted energy.", "Our list of phases has no other structure of this formula, so none was compared.", "The moments on neptunium are the spins alone, without the orbital moment, which opposes the spin and is usually as large or larger. The real moments on neptunium, and their order, may be quite different, or they may vanish.", "Neptunium has no stable isotope, so this crystal is radioactive.", "Its gap is called direct or indirect in the zone of the magnetic cell, which is twice as large as the crystal's primitive cell and folds its bands.", "The formation energy isn't corrected for spin–orbit coupling.", "In our tests on NpO₂ and PuO₂, the gap in r²SCAN+U was 0.9 to 1.4 eV too narrow (against the measured gaps in McCleskey et al., J. Appl. Phys. 113, 013515, 2013).", "With spin–orbit coupling a gap in r²SCAN+U is usually too narrow, so it needn't be nearer the real one than the gap without.", "r²SCAN+U can choose the wrong magnetic order, or give one to a crystal that really has none."], "caution": "Some of these results are doubtful; see the notes after them.", "values": {"formation_energy_eV_per_atom": -2.953, "energy_above_hull_meV_per_atom": 14, "band_gap_eV": 1.92, "gap_is_direct": true, "least_direct_gap_eV": 1.92, "density_g_per_cm3": 6.3, "volume_Å3_per_atom": 19.82, "magnetic_order": "antiferromagnetic", "kind_of_order_is_decided_in_this_method": true, "net_moment_μB_per_formula_unit": 0.0, "band_gap_with_spin_orbit_eV": 1.66, "dimensions_of_bonding": 3, "is_polar": false, "nearest_neighbours_Å": {"Np–O": 2.13, "Ba–O": 2.6, "Rb–O": 3.28}, "neighbours": {"Rb": "10 O (2 at 3.28 and 8 at 3.31 Å)", "Ba": "7 O (2 at 2.60, 1 at 2.75 and 4 at 2.87 Å)", "Np": "6 O (4 at 2.13 and 2 at 2.21 Å) [NpO₆ octahedron, angles 83 to 97°]", "O1": "2 Np at 2.21 Å (180° apart), 2 Ba at 2.75 Å and 2 Rb at 3.28 Å", "O2": "1 Np at 2.13 Å, 3 Ba (1 at 2.60 and 2 at 2.87 Å) and 2 Rb at 3.31 Å"}, "shortest_distances_of_other_pairs_Å": {"Ba–Np": 3.53, "Rb–Np": 3.96}, "lowest_mixture_of_other_formulas": [{"formula": "Rb3Ba2NpO6", "space_group": "C2/m", "share_of_atoms": 0.444, "formation_energy_eV_per_atom": -2.581, "structure_is_from": "Alexandria"}, {"formula": "Ba3NpO6", "space_group": "P2_1/c", "share_of_atoms": 0.37, "formation_energy_eV_per_atom": -3.19, "structure_is_from": "our own calculations"}, {"formula": "BaNpO3", "space_group": "Pnma", "share_of_atoms": 0.185, "formation_energy_eV_per_atom": -3.444, "structure_is_by_analogy": true}], "energy_above_that_mixture_meV_per_atom": 14}, "structure": {"cell": {"a": 4.428, "b": 6.562, "c": 12.28}, "sites": [["Rb", "2a", 0, 0, 0], ["Ba", "4j", 0.5, 0, 0.2764], ["Np", "2c", 0.5, 0.5, 0], ["O", "2d", 0.5, 0, 0.5], ["O", "8l", 0, 0.2149, 0.3701]], "relaxed_in": "r²SCAN+U (U = 1 eV on Np)", "before_relaxation": {"source": "a calculated one from the Alexandria database", "space_group": "Immm", "cell": {"a": 4.4, "b": 6.673, "c": 12.426}, "sites": [["Rb", "2a", 0, 0, 0], ["Ba", "4j", 0.5, 0, 0.2762], ["Np", "2c", 0.5, 0.5, 0], ["O", "2d", 0.5, 0, 0.5], ["O", "8l", 0, 0.2142, 0.3714]]}}, "notes_on_the_results": {"notes": ["Through its 7 O, Ba shares faces with 2 Np, edges with 6 Ba, and corners with 1 Ba and 2 Np. Through its 6 O, Np shares faces with 4 Ba, and corners with 4 Ba and 2 Np (Np–O–Np 180°). That count leaves out Rb.", "Occupations of the f shells' natural orbitals, out of 1 for each spin, with U = 1 eV on Np: Np, majority 0.99 × 2, 0.35, 0.28, 0.15, 0.11, 0.09 and minority 0.21, 0.18, 0.15, 0.09, 0.08, 0.05, 0.00. These 5f orbitals are found without spin–orbit coupling, which would mix them, so the real states are combinations of them.", "The electrons with a U may settle in several states, and this is the lowest that a search found in this cell."]}, "run_times": {"relaxation_and_ground_state": ["The learned potential PET-OMat, first guess at the structure, which DFT may not use (9 atoms): 7 s on 4 vCPUs (Intel Xeon).", "r²SCAN+U single point, 14 runs: from 8 s (9 atoms, 48 k-points, light settings) to 59 s (18 atoms, 24 k-points, spin-polarised, light settings) on 4 vCPUs (Intel Xeon), summing to 6.4 min.", "r²SCAN+U single point, 2 runs (spin-polarised): 22 s (18 atoms, 120 k-points) and 29 s (9 atoms, 48 k-points) on 16 vCPUs.", "r²SCAN+U search for the lowest filling of the orbitals, 2 runs (spin-polarised, light settings): 16 s (18 atoms, 12 k-points) and 41 s (9 atoms, 16 k-points) on 4 vCPUs (Intel Xeon).", "r²SCAN+U relaxation (9 atoms, 48 k-points, spin-polarised, 8 steps): 1.9 min on 4 vCPUs (Intel Xeon).", "r²SCAN+U single point with band energies, 4 runs (18 atoms, spin-polarised): from 19 s (18 k-points, bands at 12 k-points) to 58 s (120 k-points, bands at 90 k-points) on 16 vCPUs (Intel Xeon), summing to 2.8 min.", "r²SCAN+U+SOC single point with band energies, 2 runs (18 atoms, 18 k-points): 2.0 min (bands at 12 k-points) and 14 min (with a search for the band edges over many further k-points) on 16 vCPUs (Intel Xeon).", "Together these used 5.8 vCPU-hours."]}}